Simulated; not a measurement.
{"formula": "CsZn2UCl8", "space_group": "R-3", "property": "band gap", "method": {"name": "HSE06, without phonons or spin–orbit coupling", "program": "dft", "known_error": "We have no test on such magnets, and in our tests on four magnetic dioxides of actinides HSE06 missed the measured gap by 0.3 eV on average."}, "notes": ["Spin–orbit coupling, which is left out, splits a partly filled f shell, and may change this gap markedly.", "Coordinates of k are in the reciprocal axes of the conventional cell.", "The remaining notes are on the crystal's structure and ground state.", "The ground state's moments on uranium are the spins alone, without the orbital moments that spin–orbit coupling brings. The real moments on uranium, and their order, may be quite different, or they may vanish.", "r²SCAN+U can choose the wrong magnetic order, or give one to a crystal that really has none."], "caution": "The crystal's structure or ground state is in some doubt; see the notes after the results.", "structure": {"cell": {"a": 6.528, "c": 28.701}, "sites": [["Cs", "3a", 0, 0, 0], ["Zn", "6c", 0, 0, 0.2533], ["U", "3b", 0, 0, 0.5], ["Cl", "6c", 0, 0, 0.3294], ["Cl", "18f", -0.0007, 0.3464, 0.4435]], "relaxed_in": "r²SCAN+U (U = 1 eV on uranium)", "starting_structure": "a calculated one from the Alexandria database"}, "values": {"band_gap_eV": 3.23, "gap_type": "direct", "valence_top_at": "zone-boundary point k = (0, 0.5, 1)", "conduction_bottom_at": "zone-boundary point k = (0, 0.5, 1)", "least_direct_gap_eV": 3.23, "band_gap_with_spin_orbit_eV": null, "sizes_of_the_largest_moments_within_atomic_spheres_μB": {"U": 2.73}}, "ground_state": {"method": "r²SCAN+U", "program": "dft", "energy_above_hull_meV_per_atom": 40, "band_gap_eV": 2.51, "band_gap_with_spin_orbit_eV": 2.25, "magnetic_order": "ferromagnetic", "kind_of_order_is_decided_in_this_method": false}, "notes_on_the_results": {"notes": ["Both edges belong to the majority spin.", "The valence bands are as high at the zone-boundary point k = (0.5, 0, 0.5), to within 0.01 eV.", "HSE06 with spin–orbit coupling isn't set up here for magnets. The change that the coupling makes in r²SCAN+U would leave a gap of 2.97 eV, but what it does to this partly filled shell there needn't hold in HSE06.", "The remaining notes are on the crystal's structure and ground state.", "The magnetic order is undecided, since the lowest states are too close to rank with confidence."]}, "run_times": {"this_property": ["HSE06 single point with band energies, 2 runs (12 atoms, 25 k-points, bands at 5 k-points, spin-polarised): 2.8 to 4.9 min each on 16 vCPUs.", "PBEsol+U single point, 4 runs (12 atoms, 16 k-points, spin-polarised): 15 s to 4.2 min each on 4 vCPUs (Intel Xeon), summing to 9.7 min.", "PBEsol+U search for the lowest filling of the orbitals (12 atoms, 16 k-points, spin-polarised, light settings): 6.3 min on 4 vCPUs (Intel Xeon).", "Together these used 3.1 vCPU-hours."]}}